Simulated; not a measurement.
{"formula": "Na2MnSnS4", "space_group": "C2", "property": "Bader charges", "method": {"name": "r²SCAN+rVV10, with Bader's analysis of the density", "program": "our DFT code", "known_error": "In our tests on over 100 crystals, our DFT code's and VASP's mean charges of an element differed by 0.01 e in the median, and by about 0.3 e at most, in perchlorates, where our DFT code's match a calculation with all the electrons."}, "notes": ["A Bader charge is not an oxidation state: in a salt it's usually smaller, and in an alloy it also counts how the atoms share the space.", "Our own script averages the atoms' charges, and gives any maximum of the density on a bond between two like atoms of a non-metal or metalloid to those atoms.", "The values leave out spin–orbit coupling.", "The remaining notes are on the crystal's structure and ground state.", "Without a U, the gap in r²SCAN+rVV10 of a compound with moments on an open d shell can be several times too narrow.", "r²SCAN+rVV10 can choose the wrong magnetic order, or give one to a crystal that really has none."], "caution": "The crystal's structure or ground state is in some doubt; see the notes after the results.", "structure": {"cell": {"a": 8.5, "b": 8.515, "c": 6.593, "beta": 130.07}, "sites": [["Na", "2a", 0, 0, 0], ["Na", "2b", 0, 0.2313, 0.5], ["Mn", "2a", 0, 0.4487, 0], ["Sn", "2b", 0, 0.6831, 0.5], ["S", "4c", 0.2105, 0.5204, 0.4603], ["S", "4c", 0.2328, 0.7929, 0.939]], "relaxed_in": "r²SCAN+rVV10", "starting_structure": "a calculated one, made by putting other elements into a structure from the Materials Project or the Crystallography Open Database and relaxing it with the learned potential PET-OMat"}, "values": {"mean_charges_e": {"Na": 0.87, "Mn": 1.23, "Sn": 1.6, "S": -1.14}, "mean_basin_volumes_Å3": {"Na": 9.7, "Mn": 13.8, "Sn": 17.4, "S": 33.0}}, "ground_state": {"method": "r²SCAN+rVV10", "program": "our DFT code", "energy_above_hull_meV_per_atom": 44, "magnetic_order": "antiferromagnetic"}, "notes_on_the_results": {"notes": ["The remaining notes are on the crystal's structure and ground state.", "The crystal's relaxation moved far from the starting structure."]}, "run_times": {"this_property": ["Our DFT code, r²SCAN+rVV10 single point with Bader charges (16 atoms, 108 k-points, spin-polarised): 17 s on 16 vCPUs (AMD EPYC)."]}}